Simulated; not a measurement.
{"formula": "LaAg2F11", "space_group": "Ibam", "property": "electric field gradients and quadrupole couplings", "method": {"name": "r²SCAN", "program": "dft", "known_error": "In our tests on 74 crystals, 83 quadrupole couplings of various elements lay typically 10% from the measured ones, and within 25% four times in five, though small ones can be far off."}, "notes": ["The gradients are for atoms at rest. Vzz is the tensor's principal value of largest size. A coupling is the size of eQVzz/h, for the isotope's tabulated quadrupole moment Q (Stone, IAEA, INDC(NDS)-0833, 2021). A site's number counts its element's sites in the structure's order.", "The remaining notes are on the crystal's structure and ground state.", "DFT overbinds the F₃⁻ ion. In our test of the free ion, F⁻ and F₂ bind by 1.03 eV in CCSD(T), but by 1.76 in r²SCAN and 1.24 in HSE06. So a crystal that holds it can seem more stable than it is, by about that difference for each ion. In our tests on three salts of Br₃⁻ and I₃⁻, which are measured from the solid halogens, r²SCAN and HSE06 differed by under 0.1 eV, against 0.6 to 0.7 for those of F₃⁻.", "In our tests on oxides and fluorides of Cu or Ag that is beyond divalent, the gap in r²SCAN was typically 45 to 65% narrower than HSE06's, which may itself be too wide."], "structure": {"cell": {"a": 8.658, "b": 9.954, "c": 10.583}, "sites": [["Ag", "8j", 0.1933, 0.2959, 0], ["La", "4a", 0, 0, 0.25], ["F", "4d", 0.5, 0, 0], ["F", "8j", 0.0991, 0.6497, 0], ["F", "16k", 0.1036, 0.1822, 0.1291], ["F", "16k", 0.2131, 0.0911, 0.3729]], "relaxed_in": "r²SCAN", "starting_structure": "a calculated one from the Alexandria database"}, "values": {"sites": {"Ag": {"Vzz_1e21_V_per_m2": -33.3, "asymmetry": 0.05}, "La": {"Vzz_1e21_V_per_m2": 5.72, "asymmetry": 0.68, "Vzz_axis": "along c", "isotope": "139La", "quadrupole_coupling_size_MHz": 28.5, "highest_NQR_line_MHz": 5.81}, "F1": {"Vzz_1e21_V_per_m2": 53.7, "asymmetry": 0.08}, "F2": {"Vzz_1e21_V_per_m2": 31.0, "asymmetry": 0.09}, "F3": {"Vzz_1e21_V_per_m2": 21.8, "asymmetry": 0.07}, "F4": {"Vzz_1e21_V_per_m2": 22.3, "asymmetry": 0.07}}}, "ground_state": {"method": "r²SCAN", "program": "dft", "energy_above_hull_meV_per_atom": 85, "magnetic_order": "none"}, "run_times": {"this_property": ["r²SCAN single point with electric field gradients (28 atoms, 96 k-points): 17 s on 16 vCPUs (Intel Xeon)."]}}